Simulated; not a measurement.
{"formula": "GeSe2", "space_group": "Fdd2", "property": "point defect", "of": {"defect": "Se vacancy", "site_is_one_of": [["Se", "16b", 0.0484, 0.0746, 0.2051], ["Se", "16b", 0.0579, 0.1288, 0.6748], ["Se", "16b", 0.0866, 0.2306, 0.0891]]}, "method": {"name": "HSE06 supercell at one k-point, with the atoms held where r²SCAN+rVV10 left them after a search in PBEsol, and corrected for its size", "program": "VASP 6.6.1, with our DFT code for the band gap and the permittivities, and pydefect 0.10.1 for the correction", "known_error": "Seven anion vacancies' levels were 0.5 eV from measured ones on average."}, "notes": ["Charges from +2 to −2 were calculated, in a supercell of 54 atoms whose images lie 12.4 Å apart. There, at one mean-value k-point, away from Γ, VASP relaxed 15 defect structures with PBEsol, and then, with r²SCAN+rVV10, the best at each charge that the defect held. A relaxation stops, often at its first step in the second functional, once it is predicted to gain under 4 meV more in the first or 8 meV in the second, and that gain is counted. One that runs out of steps may have up to 50 meV left. The size correction (after Kumagai and Oba) uses a static permittivity of 6.5 to 9.6 by axis.", "Only the nearest neighbours are listed, so longer bonds may be left out.", "The remaining notes are on the crystal's structure and ground state.", "The gap in r²SCAN+rVV10 is typically 20 to 30% too narrow, by our tests."], "caution": "Some of these results are doubtful; see the notes after them.", "structure": {"cell": {"a": 12.382, "b": 23.671, "c": 7.163}, "sites": [["Ge", "8a", 0, 0, 0], ["Ge", "16b", 0.1235, 0.1383, -0.0163], ["Se", "16b", 0.0484, 0.0746, 0.2051], ["Se", "16b", 0.0579, 0.1288, 0.6748], ["Se", "16b", 0.0866, 0.2306, 0.0891]], "relaxed_in": "r²SCAN+rVV10", "starting_structure": "a calculated one from the Materials Project"}, "values": {"host_band_gap_eV": 2.48, "stable_charges": [2, 0, -1, -2], "further_charges_may_be_stable": true, "transition_levels": [{"charges": "+2/0", "above_valence_band_eV": 0.61, "below_conduction_band_eV": 1.87}, {"charges": "0/-1", "above_valence_band_eV": 1.85, "below_conduction_band_eV": 0.64}, {"charges": "-1/-2", "above_valence_band_eV": 1.97, "below_conduction_band_eV": 0.51}]}, "ground_state": {"method": "r²SCAN+rVV10", "program": "our DFT code", "energy_above_hull_meV_per_atom": 11, "magnetic_order": "none"}, "notes_on_the_results": {"notes": ["From another starting structure this defect rearranged the whole cell, so a lower form exists, its energies are upper limits, and its levels may be wrong.", "VASP then ran HSE06 on five of the defect's structures and on the perfect cell, with the atoms held. Those are the states that were stable in r²SCAN or might become so, and the hybrid hasn't tested any other charge. The valence-band top is the perfect cell's highest level, moved by r²SCAN's step from its k-point to the true top, and the gap of 2.5 eV is HSE06's by our DFT code.", "As the Fermi level rises through the gap, the defect's charge goes from +2 to 0, then −1, then −2. (+2/0) lies 0.61 eV above the valence-band top and 1.87 eV below the conduction-band bottom. It takes more than one electron at once, but there the charge +1 lies 0.04 eV higher, so near that a negative U isn't shown. (0/−1) lies 1.85 eV above the valence-band top and 0.64 eV below the conduction-band bottom. (−1/−2) lies 1.97 eV above the valence-band top and 0.51 eV below the conduction-band bottom.", "Counting from the valence-band top, the study from r²SCAN+rVV10's energies, in the same gap, has (+2/0) at 0.49 eV; (0/−1) at 1.70 eV; (−1/−2) at 1.95 eV.", "At a charge of +2, one Se atom nearby moves 1.0 Å towards the site, and then has 2 Ge at 2.31 to 2.37 Å, while 2 other Se atoms move 0.6 Å. At a charge of 0, its 2 nearest Ge (at first 2.38 Å away) move about 0.35 Å inwards. At a charge of −1, with one unpaired electron and 57% of the atoms' spin on two Ge and one Se, its 2 nearest Ge (at first 2.38 Å away) move about 0.35 Å inwards. At a charge of −2, its 2 nearest Ge (at first 2.38 Å away) move about 0.45 Å inwards.", "It didn't settle on every site, so a lower one may have been missed.", "The charge −1 is stable by only 0.06 eV, which is within this method's error, so it may not be stable at all. HSE06 often makes so wide a gap too narrow, by a few tenths of an eV or, in the widest, by over 2 eV, so levels may lie further from one edge or both than is given, and one just inside the true gap may be missed.", "The remaining notes are on the crystal's structure and ground state.", "The crystal lies 11 meV per atom above another structure of this formula, one from the Materials Project in space group I-42d."]}, "run_times": {"this_property": ["Our DFT code, r²SCAN single point, 2 runs (18 atoms): 23 s (21 k-points) and 60 s (81 k-points) on 4 vCPUs (Intel Xeon 6975P-C).", "Our DFT code, r²SCAN single point with band energies, 5 runs (18 atoms): from 23 s (21 k-points, bands at 10 k-points) to 1.7 min (63 k-points, bands at 4 k-points) on 4 vCPUs, summing to 4.9 min.", "Our DFT code, HSE06 single point with band energies (18 atoms, 21 k-points, bands at 3 k-points): 3.7 min on 16 vCPUs (AMD EPYC).", "Our DFT code, r²SCAN DFPT Γ-point phonons, permittivity and Born charges with their ground state (18 atoms, 32 k-points, further k-points of its own for the field's response): 9.2 min on 4 vCPUs (AMD EPYC).", "pydefect, finite-size charge corrections, 20 runs: 2 to 3 s each on 4 vCPUs, summing to 41 s.", "Its runs, timed or not, include those on the perfect crystal, and the semilocal search for the defect's structures."]}}